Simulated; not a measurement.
{"material": "Ag₃Sn with Cu on 7 of 18 Ag sites and Al on 2 of 6 Sn sites", "family": "alloyed compounds of solder joints and wire bonds", "design": {"compound": "Ag3Sn", "pad_additive": "Cu", "pad_percent": 40, "solder_additive": "Al", "solder_percent": 40}, "formula": "Ag11Cu7Sn4Al2", "started_from": "a measured structure of the plain compound (Fairhurst and Cohen, Acta Crystallographica B, 1972; Crystallography Open Database 9011118)", "space_group_of_that_start": "Pmmn", "method": "r²SCAN, at 0 K, with the cell and atoms relaxed and without spin–orbit coupling", "check_against_measurements": {"summary": "For plain compounds the change of volume passed its check against diffraction, where differences between two missed by 1.6 percentage points (root mean square, 106 crystals), or 2.1 for those of Fe and Co (19). So did an additive's effect on it in alloys without Fe or Co, missing by 0.8 in 10 series. The heat was compared with calorimetry on 52 crystals, and on 11 additions, whose effects it missed by 3.7 kJ for each mole of atoms, against a bar of 2.5, and the energy above rivals is unchecked.", "properties": {"change of volume": {"bar": "missed, with an error in an additive's effect of 1.01 percentage points in alloys with Fe or Co, the only ones that missed, against a bar of 1 and 1.7 for predicting no change", "least_change_taken_as_resolved": "2.2 percentage points"}, "heat of reaction": {"bar": "missed, with an error in a change of 11 kJ for each mole of atoms, against a bar of 8 and 27 for predicting no change", "least_change_taken_as_resolved": "11.1 kJ/mol of atoms"}}}, "warnings": "The compound is in the lowest of the ordered structures that were tried, which isn't always the one that is known, and it may form only when hot or under pressure. Most measured compounds of Cu, Ni, Fe and Co give out more heat than is calculated, so a positive heat needn't mean that one doesn't form. The rivals are the elements and a list of binary compounds, calculated in the same way, with no solid solutions or ternary compounds. Phonons aren't tested.", "volume_change_on_forming_from_the_solid_elements_percent": -4.99, "heat_of_formation_kJ_per_mole_of_atoms": 0.39, "energy_above_its_rivals_kJ_per_mole_of_atoms": 7.94, "rivals_lowest_mixture_by_shares_of_the_atoms": {"Ag": 0.083, "Ag3Sn": 0.5, "Cu3Al": 0.333, "CuSn": 0.083}, "largest_move_of_an_atom_on_relaxing_angstrom": 0.96, "largest_strain_of_the_cells_shape_percent": 12.8, "passes_the_test_of_stability": false, "test_of_stability": "On relaxing, no atom moves by over 0.6 Å and the cell's shape strains by at most 12%. The crystal also lies at most 5 kJ for each mole of atoms above its rivals, or, if the compound without additives already lies above its own rivals, at most 5 kJ more than that.", "volume_cubic_angstrom_per_atom": 16.323, "density_g_per_cm3": 9.156, "structure_before_relaxing": {"cell_angstrom": [[6.776, 0.0, 0.0], [3.1137, 6.6553, 0.0], [0.5486, 1.515, 8.7297]], "symbols": ["Ag", "Ag", "Ag", "Cu", "Ag", "Ag", "Sn", "Sn", "Ag", "Ag", "Cu", "Cu", "Ag", "Cu", "Sn", "Al", "Cu", "Ag", "Cu", "Ag", "Cu", "Ag", "Sn", "Al"], "fractional_positions": [[0.88513, 0.05743, 0.94257], [0.11487, 0.44257, 0.05743], [0.30793, 0.72103, 0.02897], [0.35873, 0.44563, 0.30437], [0.4746, 0.3877, 0.8623], [0.5254, 0.1123, 0.1377], [0.72087, 0.38957, 0.11043], [0.27913, 0.11043, 0.88957], [0.5518, 0.7241, 0.2759], [0.78153, 0.10923, 0.39077], [0.9746, 0.3877, 0.3623], [0.0254, 0.1123, 0.6377], [0.14127, 0.05437, 0.19563], [0.19207, 0.77897, 0.47103], [0.38753, 0.05623, 0.44377], [0.9458, 0.7771, 0.2229], [0.21847, 0.39077, 0.60923], [0.4482, 0.7759, 0.7241], [0.64127, 0.05437, 0.69563], [0.69207, 0.77897, 0.97103], [0.80793, 0.72103, 0.52897], [0.85873, 0.44563, 0.80437], [0.0542, 0.7229, 0.7771], [0.61247, 0.44377, 0.55623]]}, "structure_after_relaxing": {"cell_angstrom": [[5.941, 0.1051, -0.18], [2.851, 7.3218, 0.0585], [0.2434, 1.8457, 9.0978]], "symbols": ["Ag", "Ag", "Ag", "Cu", "Ag", "Ag", "Sn", "Sn", "Ag", "Ag", "Cu", "Cu", "Ag", "Cu", "Sn", "Al", "Cu", "Ag", "Cu", "Ag", "Cu", "Ag", "Sn", "Al"], "fractional_positions": [[0.82811, 0.09381, 0.89529], [0.18719, 0.37568, 0.11537], [0.25484, 0.73004, -0.00071], [0.40721, 0.3909, 0.37388], [0.40347, 0.44907, 0.821], [0.62765, 0.00977, 0.1793], [0.68899, 0.3718, 0.11437], [0.32834, 0.09338, 0.90353], [0.53823, 0.67357, 0.26958], [0.83097, 0.08817, 0.43305], [0.95206, 0.39083, 0.37377], [0.04997, 0.17563, 0.649], [0.11264, 0.00971, 0.17933], [0.23678, 0.75062, 0.47774], [0.34171, 0.06657, 0.43104], [1.03398, 0.68199, 0.2663], [0.13786, 0.47386, 0.57376], [0.47463, 0.80051, 0.71406], [0.52449, 0.17587, 0.64892], [0.76505, 0.73004, 0.99935], [0.76233, 0.75077, 0.47768], [0.8975, 0.44904, 0.82113], [-0.02912, 0.80817, 0.71486], [0.64519, 0.45998, 0.56841]]}, "additives_sites": "One ordered arrangement, the lowest that the learned potential PET-MAD found on relaxing candidates. It also gave the starting volume.", "run_times": ["search of arrangements with the learned potential PET-MAD (24 atoms): 133 s on 16 vCPUs (AMD EPYC).", "r²SCAN relaxation of the cell (24 atoms): 4,897 s on 16 vCPUs (Intel Xeon).", "r²SCAN relaxation of the cell (24 atoms): 1,831 s on 60 vCPUs (AMD EPYC).", "r²SCAN bands in the DFT code (24 atoms): 339 s on 60 vCPUs (AMD EPYC)."]}